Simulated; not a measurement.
{"formula": "DyPtSb", "space_group": "F-43m", "property": "surface energy and band edges", "of": {"face": "(3 1 1)", "terminations": ["half a plane of Dy, with Pt at 0.49 Å beneath it as cut", "half a plane of Dy, with Sb at 0.99 Å beneath it as cut"]}, "method": {"name": "r²SCAN on a slab, with HSE06 for the band edges that are marked so", "program": "our DFT code", "known_error": "In our tests on ten faces, ionisation energies were on average 0.4 eV off in HSE06 and 0.8 in r²SCAN, and up to 1.1 and 1.7 too low (MgO), and seven faces' affinities 0.3 and 0.4 eV off on average, and up to 0.9 and 1.2; the surface energy is untested."}, "notes": ["The band edges are the crystal's own, and leave out the face's states in the gap, which either side may hold.", "The cut leaves half of one plane on each side, and a face that ends in a whole plane can have very different values.", "The cut breaks 14.0 Dy–Sb (3.28 Å), 8.4 Dy–Pt (2.84 Å) and 8.4 Pt–Sb (2.84 Å) bonds per nm², for the two new faces together.", "The slab's two sides differ, so its energy and stress are their means, and any pair of numbers is in the order of the terminations.", "The band edges leave out the 4f levels of Dy, which may really lie in the gap and set the ionisation energy or the affinity.", "The slab is bare and stoichiometric. A learned potential (PET-OMat) chose its cut and starting positions, from which r²SCAN relaxed it, with its middle held. A reconstruction may have been missed.", "The remaining notes are on the crystal's structure and ground state.", "Dy is calculated as trivalent, with its 4f electrons held in the core, so their moment and levels are left out. Its PAW file is pslibrary's, regenerated with an added f projector that was set by agreement with VASP.", "The ground state's band edges weren't searched for again with spin–orbit coupling, so its gap with that may be too wide. The ground state's two gaps alone don't show whether spin–orbit coupling has inverted the bands.", "With spin–orbit coupling a gap in r²SCAN is usually too narrow, unless the bands are inverted, so it needn't be nearer the real one than the gap without.", "The ground state's values with spin–orbit coupling are our DFT code's without it, plus the changes that VASP finds in r²SCAN, since our DFT code can't add it with our PAW files that hold 4f electrons in the core."], "caution": "Some of these results are doubtful; see the notes after them.", "structure": {"cell": {"a": 6.568}, "sites": [["Dy", "4a", 0, 0, 0], ["Pt", "4c", 0.25, 0.25, 0.25], ["Sb", "4b", 0.5, 0.5, 0.5]], "relaxed_in": "r²SCAN", "starting_structure": "a calculated one from the Materials Project", "slab": {"atoms": 66, "thickness_A": 21.8, "surface_cell": {"a": 8.04, "b": 9.29, "gamma": 73.2}}}, "values": {"mean_surface_energy_J_per_m2": 1.43, "ionisation_energy_eV": [3.57, 3.14], "electron_affinity_eV": [3.13, 2.71], "ionisation_energy_hse06_eV": [3.54, 3.17], "electron_affinity_hse06_eV": [2.77, 2.4], "empty_surface_states_below_conduction_bottom_eV": 0.38, "mean_tensile_surface_stress_averaged_over_directions_N_per_m": 0.3, "outer_atoms_move_out_from_slab_middle_A": [{"Dy": -0.19}, {"Dy": -0.38}]}, "ground_state": {"method": "r²SCAN", "program": "our DFT code", "energy_above_hull_meV_per_atom": 0, "magnetic_order_without_4f_moments": "none"}, "notes_on_the_results": {"notes": ["The slab has a gap of at most 0.2 eV, because its faces have states of their own or charge passes between them. Moments or a larger reconstruction could widen the gap and lower the energy.", "The values leave out spin–orbit coupling, which takes the crystal's gap from 0.44 to 0.20 eV, and can move both band edges. If it inverts the bands, the real face may have states that cross the gap.", "Another cut of this face gives 1.49 J/m², as the mean of its two sides.", "Another cut of this face gives 1.5 J/m², as the mean of its two sides.", "The remaining notes are on the crystal's structure and ground state.", "Without spin–orbit coupling, a narrow gap in r²SCAN of a compound of Sb, Te, Hg or Tl can be too wide as well as too narrow."]}, "run_times": {"this_property": ["The learned potential PET-OMat, first guess at the structure, which DFT may not use (3 atoms): 8 s on 4 vCPUs (AMD EPYC).", "The learned potential PET-OMat, screening and relaxations of candidate slabs, 4 runs (at most 128 atoms): from 21 s (1 face) to 74 s (8 faces) on 16 vCPUs (AMD EPYC), summing to 2.7 min.", "Our DFT code, r²SCAN relaxation in a fixed cell, 17 runs (cell with vacuum): from 15 s (15 atoms, 25 k-points, 6 steps) to 4.2 min (66 atoms, 20 k-points, 4 steps) on 16 vCPUs (AMD EPYC), summing to 24 min.", "Our DFT code, r²SCAN single point, 22 runs: from 24 s (18 atoms, 144 k-points, cell with vacuum) to 7.3 min (66 atoms, 42 k-points, cell with vacuum) on 16 vCPUs (AMD EPYC), summing to 52 min.", "Our DFT code, r²SCAN single point, 16 runs: from 14 s (3 atoms, 441 k-points) to 91 s (3 atoms, 3,024 k-points) on 4 vCPUs (AMD EPYC), summing to 13 min.", "Our DFT code, r²SCAN single point with band energies, 4 runs (cell with vacuum): from 33 s (21 atoms, 49 k-points, bands at 28 k-points) to 6.4 min (66 atoms, 42 k-points, bands at 17 k-points) on 16 vCPUs (AMD EPYC), summing to 10 min.", "Our DFT code, r²SCAN single point with band energies, 2 runs (3 atoms, bands at 1 k-point): 5 s (6×6×6 k-mesh) and 5 s (7×7×7 k-mesh) on 4 vCPUs (AMD EPYC).", "Our DFT code, HSE06 single point, 5 runs: from 10 s (3 atoms, 6×6×6 k-mesh) to 84 min (30 atoms, 16 k-points, cell with vacuum) on 16 vCPUs (AMD EPYC), summing to 2.4 h.", "Our DFT code, HSE06 single point, 2 runs (48 atoms, 9 k-points, cell with vacuum): 56 to 73 min each on 32 vCPUs (AMD EPYC).", "Together these used 131 vCPU-hours.", "These runs were for 7 cuts of its faces together."]}}